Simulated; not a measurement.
{"formula": "ScIr3B", "space_group": "Pm-3m", "property": "electron–phonon coupling and superconductivity", "method": {"name": "Harmonic phonons and their coupling to the electrons by linear response in r²SCAN, without spin–orbit coupling, and then the isotropic Eliashberg equations, with an assumed μ* of 0.13, the conventional value (arXiv:cond-mat/9604124), which we take at the phonons' root mean square energy", "program": "dft", "known_error": "In our tests on 39 superconductors it gave 0.3 to 5.5 times the measured transition temperature, and typically 1.3 times, on 20 its λ was typically 1.5 times the value inferred from experiment, and a few metals that hardly superconduct, or don't, got transitions of up to 12 K."}, "notes": ["The mesh of phonons stands for a supercell 12 Å wide. The electrons' smearing of 0.4 eV, with which the phonons were calculated, can hide a weak charge-density wave. For the sums over the Fermi surface, the phonons and their coupling were interpolated onto a much denser mesh.", "Spin–orbit coupling is left out, which may matter with Ir.", "A transition temperature of zero means that none was found down to 0.1 K.", "Our own script gets the gap at 0 K, which is Δ and not 2Δ, from the isotropic transition by Mitrović's fit, the coherence length from that gap, and the penetration depth from λ and the plasma energy, as means over directions for a crystal without defects."], "caution": "Some of these results are doubtful; see the notes after them.", "structure": {"cell": {"a": 4.117}, "sites": [["Sc", "1a", 0, 0, 0], ["Ir", "3c", 0, 0.5, 0.5], ["B", "1b", 0.5, 0.5, 0.5]], "relaxed_in": "r²SCAN", "starting_structure": "a calculated one from the Materials Project"}, "values": {"electron_phonon_coupling_lambda": 0.38, "lambda_by_the_element_that_moves": {"Sc": 0.02, "Ir": 0.35, "B": 0.01}, "three_lowest_branches_share_of_lambda_percent": 43, "most_strongly_coupled_share_of_the_zone_that_gives_half_of_lambda_percent": 41, "superconducting_temperature_K": 0.17, "superconducting_temperature_at_other_mu_star_K": {"0.10": 0.43, "0.16": 0}, "superconducting_temperature_anisotropic_K": 0.22, "superconducting_temperature_by_mcmillans_formula_K": 0.17, "superconducting_temperature_by_allen_and_dynes_formula_K": 0.17, "superconducting_gap_meV": 0.026, "london_penetration_depth_nm": 57, "coherence_length_nm": 2700, "sommerfeld_coefficient_with_phonon_enhancement_mJ_per_K2_per_mol_of_formula_units": 6.7, "states_of_both_spins_at_fermi_level_per_eV_per_atom": 0.41, "plasma_energy_eV": 4.1, "root_mean_square_fermi_speed_1e6_m_per_s": 0.46, "coupling_weighted_logarithmic_mean_phonon_energy_meV": 13, "coupling_weighted_root_mean_square_phonon_energy_meV": 19, "lambda_times_mean_square_phonon_energy_meV2": 140, "phonon_energy_below_which_half_of_lambda_lies_meV": 12, "highest_phonon_energy_meV": 96}, "ground_state": {"method": "r²SCAN", "program": "dft", "energy_above_hull_meV_per_atom": 92, "magnetic_order": "none"}, "notes_on_the_results": {"notes": ["The anisotropic transition temperature is from equations that let the gap vary over the Fermi surface, and follow the density of states away from the Fermi level. At a quarter of that temperature, the middle 90% of the states at the Fermi level have gaps of 0.023 to 0.042 meV, a spread of 60% of their mean. With a transition under 1 K, that spread is unsure, and isn't among the values.", "With an eighth of the points on the mesh for the Fermi surface, λ comes out within 1%, and the transition within 0.1 K. The full mesh's density of states is within 3% of the converged one. The phonons' own mesh wasn't refined. The phonons were calculated directly at none of the wavevectors that would double the primitive cell, so an instability there could be missed."]}, "run_times": {"this_property": ["r²SCAN single point, 2 runs (5 atoms): 3 s (128 k-points) and 9 s (1,372 k-points) on 4 vCPUs (Intel Xeon).", "r²SCAN relaxation (5 atoms, 9×9×9 k-mesh, 2 steps): 6 s on 4 vCPUs (AMD EPYC).", "r²SCAN DFPT electron–phonon coupling with its ground state, Boltzmann resistivity and Eliashberg equations (5 atoms, 9×9×9 k-mesh, 3×3×3 q-mesh, 24×24×24 fine k- and q-mesh): 4.7 min on 16 vCPUs (Intel Xeon).", "Together these used 76 vCPU-minutes."]}}